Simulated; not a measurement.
{"formula": "SrCaSn2Te4", "space_group": "P2/m", "property": "effective masses", "method": {"name": "r²SCAN+rVV10 without spin–orbit coupling or phonons, as the bare bands' conductivity masses, averaged over each edge's carriers at 300 K", "program": "The DFT code and BoltzTraP2 26.3.1", "known_error": "In our tests against HSE06 with spin–orbit coupling, r²SCAN's mean masses were 8% off for the electrons of 12 semiconductors and 13% off for the holes of nine, which were mostly too light."}, "notes": ["A carrier's mass is the harmonic mean over directions.", "The distance to the next band is the least at one k-point, among the states within 0.1 eV of the edge.", "Spin–orbit coupling on its heavy atoms can change the masses markedly.", "Coordinates of k are in the reciprocal axes of the conventional cell.", "The remaining notes are on the crystal's structure and ground state.", "The gap in r²SCAN+rVV10 is typically 20 to 30% too narrow, by our tests.", "With spin–orbit coupling a gap in r²SCAN+rVV10 is usually too narrow, so it needn't be nearer the real one than the gap without."], "structure": {"cell": {"a": 7.88, "b": 4.547, "c": 7.949, "beta": 109.26}, "sites": [["Sr", "1a", 0, 0, 0], ["Ca", "1e", 0.5, 0.5, 0], ["Sn", "1f", 0, 0.5, 0.5], ["Sn", "1g", 0.5, 0, 0.5], ["Te", "2m", 0.2555, 0, 0.7471], ["Te", "2n", 0.259, 0.5, 0.2567]], "relaxed_in": "r²SCAN+rVV10", "starting_structure": "a calculated one from the Alexandria database"}, "values": {"electron_mass_mₑ": 0.3, "electron_masses_by_direction_mₑ": {"at 2° from a": 0.2, "along b": 0.23, "at 2° from the normal to the ab plane": 1.5}, "electron_density_of_states_mass_mₑ": 0.36, "effective_density_of_conduction_states_at_300_K_per_cm3": 5.5e+18, "conduction_bottom_at": "zone-boundary point k = (0, 0, 0.5)", "distance_to_the_next_conduction_band_eV": 0.26, "hole_mass_mₑ": 0.33, "hole_masses_by_direction_mₑ": {"at 5° from a": 0.29, "along b": 0.31, "at 5° from the normal to the ab plane": 0.39}, "hole_density_of_states_mass_mₑ": 0.3, "effective_density_of_valence_states_at_300_K_per_cm3": 4.1e+18, "valence_top_at": "zone-boundary point k = (0, 0, 0.5)", "distance_to_the_next_valence_band_eV": 0.74}, "ground_state": {"method": "r²SCAN+rVV10", "program": "dft", "energy_above_hull_meV_per_atom": 61, "magnetic_order": "none"}, "run_times": {"this_property": ["r²SCAN+rVV10 single point with band energies, 5 runs (8 atoms, 32 k-points): from 7 s (bands at 72 k-points) to 13 s (bands at 320 k-points) on 16 vCPUs (AMD EPYC), summing to 59 s.", "r²SCAN+rVV10 single point with band energies (8 atoms, 32 k-points, bands at 43 k-points): 23 s on 4 vCPUs (AMD EPYC).", "BoltzTraP2, band interpolation and Boltzmann transport (8 atoms, 5 bands, 632 irreducible k-points): 28 s on 4 vCPUs (AMD EPYC).", "Together these used 19 vCPU-minutes."]}}